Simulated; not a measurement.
{"formula": "Mg3Nb2O8", "space_group": "Cmce", "property": "Seebeck coefficient against doping and temperature", "of": {"carriers": "holes"}, "method": {"name": "Boltzmann equation at a constant relaxation time, on HSE06's bands with spin–orbit coupling, as our own script fitted them to its levels and r²SCAN's", "program": "The DFT code and BoltzTraP2 26.3.1", "known_error": "In our only tests with gaps over 1 eV in r²SCAN, on three oxides and TiCoSb, whose gaps reach 2.2 eV, it fell short of all 14 measured coefficients, typically by a third. Our checks add no k-points between the lines that a note describes, so a value can occasionally be off by several times what they show, above all where many bands cross near an edge, as in a supercell."}, "notes": ["Each mass is that of one parabolic band with as many holes and the same conductivity or Seebeck coefficient.", "The values without an axis are for grains of all orientations side by side.", "While one sign of carrier conducts, the coefficient depends on how the relaxation time changes with energy, and not on its length. The second set of values has scattering in proportion to the density of states, which in doped crystals missed measurements by more, nearly always falling short, and sometimes had the wrong sign.", "Doping only moves the Fermi level in the static crystal's bands, which is crude at 10²¹ per cm³. Phonon drag and polarons are left out, and whether the crystal can be so doped or so heated isn't calculated.", "The remaining notes are on the crystal's structure and ground state.", "In a wide-gap oxide of Ti, V, Nb, Ta, Mo or W, the gap in r²SCAN is typically 0 to 15% below the measured edge of absorption, by our tests."], "caution": "Some of these results are doubtful; see the notes after them.", "values": {"net_doping_per_cm3": [1e+18, 1e+19, 1e+20, 1e+21], "seebeck_coefficient_microvolt_per_K": {"300 K": [729, 530, 333, 147], "600 K": [790, 592, 393, 195], "900 K": [818, 619, 421, 221]}, "seebeck_coefficient_with_scattering_by_density_of_states_microvolt_per_K": {"300 K": [690, 492, 295, 113], "600 K": [776, 577, 380, 190], "900 K": [825, 627, 429, 235]}, "seebeck_coefficient_by_axis_microvolt_per_K": {"a": {"300 K": [742, 544, 346, 159], "600 K": [799, 601, 403, 203], "900 K": [825, 627, 428, 229]}, "b": {"300 K": [709, 510, 313, 126], "600 K": [773, 574, 376, 179], "900 K": [804, 605, 407, 208]}, "c": {"300 K": [null, null, 373, 176], "600 K": [813, 615, 416, 214], "900 K": [833, 634, 435, 234]}}, "conductivity_over_relaxation_time_1e18_per_ohm_m_s": {"300 K": [0.0056, 0.056, 0.56, 5.3], "600 K": [0.0045, 0.045, 0.45, 4.2], "900 K": [0.0036, 0.036, 0.36, 3.4]}, "conductivity_over_relaxation_time_by_axis_1e18_per_ohm_m_s": {"a": {"300 K": [0.0042, 0.042, 0.42, 4.3], "600 K": [0.0037, 0.037, 0.37, 3.6], "900 K": [0.0031, 0.031, 0.31, 2.9]}, "b": {"300 K": [0.0094, 0.094, 0.93, 7.9], "600 K": [0.0065, 0.064, 0.64, 5.7], "900 K": [0.0048, 0.048, 0.47, 4.3]}, "c": {"300 K": [null, null, 0.33, 3.7], "600 K": [0.0034, 0.034, 0.34, 3.4], "900 K": [0.0029, 0.029, 0.29, 2.8]}}, "fermi_level_below_the_valence_band_top_eV": {"300 K": [-0.16, -0.1, -0.04, 0.04], "600 K": [-0.37, -0.25, -0.13, 0.0], "900 K": [-0.6, -0.43, -0.25, -0.06]}, "conductivity_mass_in_electron_masses": {"300 K": [5.0, 5.0, 5.0, 5.3], "600 K": [6.2, 6.2, 6.3, 6.7], "900 K": [7.8, 7.8, 7.9, 8.4]}, "seebeck_mass_in_electron_masses": {"300 K": [6.2, 6.2, 6.2, 5.9], "600 K": [5.0, 5.0, 4.9, 4.6], "900 K": [4.1, 4.1, 4.1, 3.8]}, "highest_power_factor_over_relaxation_time_1e10_W_per_m_K2_s": {"300 K": 11, "600 K": 16, "900 K": 16}, "doping_at_that_power_factor_per_cm3": {"300 K": 8e+20, "600 K": 1e+21, "900 K": 1e+21}, "seebeck_coefficient_at_that_power_factor_microvolt_per_K": {"300 K": 161, "600 K": 195, "900 K": 221}, "gap_of_these_bands_eV": 6.11}, "structure": {"cell": {"a": 6.124, "b": 11.861, "c": 8.574}, "sites": [["Mg", "4a", 0, 0, 0], ["Mg", "8e", 0.25, 0.1305, 0.25], ["Nb", "8f", 0, 0.1246, 0.6176], ["O", "8f", 0, 0.0012, 0.2423], ["O", "8f", 0, 0.2434, 0.2322], ["O", "16g", 0.2418, 0.1162, 0.4917]], "relaxed_in": "r²SCAN", "starting_structure": "a guess, made by putting other elements into another crystal's structure, and relaxing or resizing it with learned potentials"}, "ground_state": {"method": "r²SCAN", "program": "dft", "energy_above_hull_meV_per_atom": 46, "magnetic_order": "none"}, "notes_on_the_results": {"notes": ["The bands are r²SCAN's, corrected by a fit to HSE06's own levels at 38 k-points. Near the edges the fit misses a point that is left out of it by about 4 meV, on average.", "The bands have a gap of 6.11 eV, against a gap of 4.99 eV in r²SCAN with spin–orbit coupling.", "Within 0.3 eV of their top, the valence bands have maxima at Γ (one valley) and at the zone-boundary point k = (0, 0, 0.5) (one valley, 0.02 eV lower). Here k is in the reciprocal axes of the conventional cell. Valleys with a barrier of under 15 meV between them count as one. Where two bands cross, the interpolation can make the crossing look like a valley.", "The sums count the calculated bands' states within 1.2 eV of the band edges, with BoltzTraP2's limit on the Fermi function's argument (fd._FD_XMAX) set to 60. For the second set, our script finds the mean squared velocity at each energy in bins of 0.005 meV, on up to eight randomly shifted k-meshes.", "BoltzTraP2 interpolated the bands from 252 k-points that symmetry leaves distinct, and misses further points near the edges by about 2 meV. The crystal's lattice planes lie up to 8.6 Å apart, so each k-point near a band edge was put on a line of 16 across the zone, at right angles to those planes. As a check, the sums were repeated with lines of half as many, and with a Fourier series that is smoother from one line to the next, each time with other random shifts. That changes the given tables of Seebeck coefficients and conductivities by 5% or less, with a coefficient's size taken as at least 86 μV/K and at most 500. Any that it changes by over 5%, or doesn't give, is null, as is an axis's coefficient wherever its conductivity is. So is any mass or power factor that rests on one, or itself changes by over 10%, or whose best doping isn't settled.", "The highest power factor is sought among the dopings of 10¹⁷ to 10²¹ per cm³ that give the coefficient the carriers' own sign, and leave the Fermi level within 0.5 eV of the gap. At 600 and 900 K it is still rising at one of those limits."]}, "run_times": {"this_property": ["r²SCAN+SOC single point with band energies, 5 runs (26 atoms, 45 k-points): from 14 s (bands at 4 k-points) to 43 s (bands at 45 k-points) on 16 vCPUs (AMD EPYC), summing to 2.3 min.", "Gaussian-process model of a hybrid's correction to the bands, 3 runs: 1 to 3 s each on 4 vCPUs (AMD EPYC), summing to 6 s.", "HSE06+SOC single point with band energies, 5 runs (26 atoms, 18 k-points, bands at 6 k-points, light settings): 62 to 85 s each on 32 vCPUs (AMD EPYC), summing to 6.1 min.", "r²SCAN+SOC single point with band energies, 3 runs (26 atoms, 45 k-points): from 41 s (bands at 57 k-points) to 2.0 min (bands at 56 k-points) on 16 vCPUs (Intel Xeon), summing to 4.2 min.", "BoltzTraP2, band interpolation and Boltzmann transport, 3 runs (26 atoms, 29 bands): from 44 s to 48 s (both of those: 252 irreducible k-points) on 4 vCPUs (Intel Xeon), summing to 2.3 min.", "BoltzTraP2, band interpolation and search for valleys (26 atoms, 29 bands, 89 irreducible k-points): 2 s on 4 vCPUs (Intel Xeon).", "Together these used 5.1 vCPU-hours."]}}